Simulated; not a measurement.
{"property": "hyperfine couplings of a paramagnetic defect, as ESR and ENDOR would see them", "host": "β-Ga₂O₃", "formula": "Ga2O3", "defect": "C on a site of O", "symbol": "C_O", "charge": -1, "spin_S": "1/2", "lies_on": "site 3 of O's 3 kinds (3 Ga at a mean 1.87 Å in the crystal)", "method": "Every coupling is calculated by DFT, and not measured, in the plane-wave PAW program VASP 6.6.1 (a patched build), with the tensors as in Szász, Hornos, Marsman and Gali (Phys. Rev. B 88, 075202). Each is under its method's name: the screened hybrid HSE06; DD-PBE0, an unscreened hybrid with a share of 1/ε∞ = 0.265 of exact exchange (with ε∞ from r²SCAN in our DFT code); the meta-GGA r²SCAN; or the GGA PBEsol. With less exact exchange a trapped carrier tends to spread further. The cell has 170 sites, on r²SCAN's lattice from our DFT code, with one mean-value k-point, a cutoff of 405 eV and the PAW files C, Ga_d_GW and O. The starting structure and the spin came from an earlier search over sites, shapes and spins, in r²SCAN and HSE06 in our DFT code. HSE06 relaxed it at that spin, aiming at forces under 0.05 eV/Å. Each method was then made self-consistent at that one structure and spin, from HSE06's orbitals. To show the one k-point's error, which is probably smaller in the hybrids, PBEsol was also run on a 2×2×2 Monkhorst–Pack mesh. The contact term includes VASP's perturbative term for the core's polarisation at C and O, which VASP finds with a GGA's potential in every method. It leaves out the frozen core's polarisation at Ga. The calculation is scalar-relativistic, with no spin–orbit coupling, and so has no g shift and no orbital term. It has no vibrations either. Nuclear spins, moments and abundances are from EasySpin's table, after Stone (IAEA INDC(NDS)-0658 and 0650).", "lab_check": "For nuclei other than transition-metal guests' own, the method passed its check against 73 measured couplings of 45 centres: HSE06's median error in a coupling's size was 7%, with 65 within 30%. DD-PBE0's was 7%, r²SCAN's 10% and PBEsol's 19%. HSE06's median error in 16 measured quadrupole couplings' sizes was 8%, and 58 of 71 centres had the point group of their source's model. Signs weren't checked, and many of the measured values were read from abstracts or from others' tables. Another 8 measured centres have no finished calculation.", "known_error": "In tests in HSE06 on a few centres, the largest coupling of the atom with the most spin changed by up to 7% in a cell twice as large (5 centres, in SiC, AlN, Si₃N₄ and HfO₂), by up to 3% with a higher cutoff and finer grids (9 centres), and by under 1% when relaxed further (10). In the first two of those tests, weaker couplings changed by up to 11% and 6%. All of those were at the Γ point. For five more centres in smaller cells of InGaZnO₄, In₂O₃ and ZnO, three of them at a mean-value point, the higher cutoff and finer grids changed none by over 4%. In narrower gaps the spin reaches further, and the errors are larger: for Se⁺ in Si, in PBEsol, 512 sites on a mesh changed the nearest Si's coupling by about 20%, and a weaker one by over a factor of two. Each PAW file was tested on a few small radicals or free ions, against all-electron X2C in PySCF in the same functional, with the coupling's operator by our own code. Each isotope below has VASP's error in a for the worst test with s-like spin, and for the worst with pure p or d spin, whose a comes from polarisation alone, where there was such a test. Those errors are percentages of the all-electron HSE06 value, and a positive one lies on the side away from zero. With p or d spin, much of r²SCAN's and PBEsol's difference from HSE06 in a is this error in the core's treatment, so b and the atoms' spins compare the functionals more fairly. The field gradients weren't tested in that way. Quadrupole couplings of B, Zn, Ga, Ge and In may be somewhat off. Searching 61 defects again, with three times the random moves, found a lower state at 7 of their 183 stable charges (4%).", "definitions": "Couplings are for H = S·A·I, with the state's whole spin S, and include the sign of the isotope's magnetic moment. The isotropic part a is the contact term. The axial part b is half of the dipolar principal value of largest size, so an axial tensor has a + 2b along its axis and a − b across it. At g = 2, 28.0 MHz splits a line by 1 mT. Vzz is the electric field gradient's principal value of largest size, and η is |Vxx − Vyy|/|Vzz|. In the methods other than HSE06, b and Vzz are from the principal values whose axes lie nearest to HSE06's. An atom's spin is the net spin, in electrons, of all the space that is nearer to it than to any other atom, so a vacancy's is shared among its neighbours. The parts by angular momentum are those within its PAW sphere, which misses much of a diffuse orbital and can take in some of a neighbour's. Places are in Å from the defect's middle. They and the axes are in the Cartesian frame of the primitive cell below. A small v is a vacancy.", "structure_in_HSE06": {"in_words": "One C lies on a 3-fold site of O, with 3 Ga at 1.87 to 1.90 Å.", "atoms_as_element_x_y_z_spin": ["C 0.00 0.00 0.00 0.81", "Ga 1.03 -1.53 0.32 0.02", "Ga 1.03 1.53 0.32 0.02", "Ga -1.89 0.00 -0.21 0.01"]}, "spin_on_all_atoms_by_element": {"HSE06": {"C": 0.81, "Ga": 0.04, "O": 0.15}, "DD-PBE0": {"C": 0.81, "Ga": 0.04, "O": 0.15}, "r²SCAN": {"C": 0.81, "Ga": 0.03, "O": 0.16}, "PBEsol": {"C": 0.75, "Ga": 0.05, "O": 0.2}, "PBEsol on the mesh": {"C": 0.76, "Ga": 0.05, "O": 0.2}}, "isotopes": {"¹³C": {"I": "1/2", "γ/2π_MHz/T": 10.708, "natural_abundance_percent": 1.07, "tests_on_radicals": {"with s-like spin": {"all_electron_a_in_HSE06_MHz": 288, "VASP's_error_percent": {"HSE06": 1, "r²SCAN": 9, "PBEsol": 5}}, "with pure p spin": {"all_electron_a_in_HSE06_MHz": 83.2, "VASP's_error_percent": {"HSE06": 5, "r²SCAN": 40, "PBEsol": 19}}, "VASP's_error_in_b_in_HSE06_percent": 3}}, "⁶⁹Ga": {"I": "3/2", "γ/2π_MHz/T": 10.248, "Q_barn": 0.171, "natural_abundance_percent": 60.108, "tests_on_radicals": {"with s-like spin": {"all_electron_a_in_HSE06_MHz": 1783, "VASP's_error_percent": {"HSE06": -1, "r²SCAN": -3, "PBEsol": 0}}, "with pure p spin": {"all_electron_a_in_HSE06_MHz": -310, "VASP's_error_percent": {"HSE06": 22, "r²SCAN": 31, "PBEsol": 5}}, "VASP's_error_in_b_in_HSE06_percent": -2}}, "¹⁷O": {"I": "5/2", "γ/2π_MHz/T": -5.774, "Q_barn": -0.0256, "natural_abundance_percent": 0.038, "tests_on_radicals": {"with s-like spin": {"all_electron_a_in_HSE06_MHz": -275, "VASP's_error_percent": {"HSE06": 3, "r²SCAN": 15, "PBEsol": 6}}, "with pure p spin": {"all_electron_a_in_HSE06_MHz": -58.8, "VASP's_error_percent": {"HSE06": 5, "r²SCAN": 69, "PBEsol": 19}}, "VASP's_error_in_b_in_HSE06_percent": 2}}}, "about_the_shells": "No symmetry was imposed on the runs. The approximate point group has those of the crystal's operations that keep the nearby atoms within 0.07 Å (0.2 Å in a flexible network, if its bonds match), and the main spins and their couplings within 15%, in HSE06 or on a mesh if one was run. Spins and tensors are averaged over it, since the supercell and its k-point often have less symmetry than the defect. Where they split like nuclei by more than that, the group found is too low. A shell is the nuclei of one element that lie about as far from the defect's middle and whose principal values match within about 5% of the largest, by symmetry or by chance. Its values are their mean, and its place, neighbours and axis are those of one of them. Only the defect's own atoms, those with the most spin and the most strongly coupled are given, and none that lies nearly as close to the defect's image in the next cell. The values are for one frozen structure, whose spin can be gathered on fewer atoms than ESR finds. A real centre that hops or tunnels between like distortions shows their average, and one on another of the host's sites may differ.", "approximate_point_group": "Cs", "shells": [{"nucleus": "¹³C", "count": 1, "role": "the defect's own and the one with the most spin in HSE06", "place_Å": "0.00 0.00 0.00", "neighbours": "3 Ga at 1.87 to 1.90 Å", "spin_on_each_atom": {"HSE06": 0.808, "DD-PBE0": 0.81, "r²SCAN": 0.81, "PBEsol": 0.751, "PBEsol on the mesh": 0.756}, "spin_in_its_sphere_in_HSE06": {"s": 0.025, "p": 0.392}, "isotropic_a_MHz": {"HSE06": 81.7, "DD-PBE0": 82.5, "r²SCAN": 154, "PBEsol": 71.3, "PBEsol on the mesh": 71.2}, "core's_part_of_a_in_HSE06_MHz": -80.7, "axial_b_MHz": {"HSE06": 69.4, "DD-PBE0": 69.5, "r²SCAN": 70.9, "PBEsol": 64.7, "PBEsol on the mesh": 65.1}, "principal_values_in_HSE06_MHz": [221, 12.3, 12.1], "axis_of_b_in_HSE06": "-0.20 0.00 0.98"}, {"nucleus": "⁶⁹Ga", "count": 1, "place_Å": "-1.89 0.00 -0.21", "from_the_nearest_atom_with_the_most_spin_Å": 1.9, "neighbours": "1 C at 1.90 Å and 5 O at 1.97 to 2.24 Å", "spin_on_each_atom": {"HSE06": 0.007, "DD-PBE0": 0.006, "r²SCAN": 0.003, "PBEsol": 0.009, "PBEsol on the mesh": 0.009}, "spin_in_its_sphere_in_HSE06": {"s": -0.011, "p": -0.001, "d": 0.01}, "isotropic_a_MHz": {"HSE06": -220, "DD-PBE0": -222, "r²SCAN": -233, "PBEsol": -196, "PBEsol on the mesh": -197}, "axial_b_MHz": {"HSE06": 6.52, "DD-PBE0": 6.54, "r²SCAN": 6.68, "PBEsol": 6.09, "PBEsol on the mesh": 6.2}, "principal_values_in_HSE06_MHz": [-227, -226, -207], "axis_of_b_in_HSE06": "0.21 0.00 0.98", "quadrupole_coupling_eQVzz/h_MHz": {"HSE06": -62.4, "DD-PBE0": -62.8, "r²SCAN": -60.8, "PBEsol": -58.1, "PBEsol on the mesh": -58.0}, "η_in_HSE06": 0.34}, {"nucleus": "⁶⁹Ga", "count": 2, "place_Å": "1.03 -1.53 0.32", "from_the_nearest_atom_with_the_most_spin_Å": 1.87, "neighbours": "1 C at 1.87 Å and 3 O at 1.87 to 1.91 Å", "spin_on_each_atom": {"HSE06": 0.015, "DD-PBE0": 0.015, "r²SCAN": 0.012, "PBEsol": 0.017, "PBEsol on the mesh": 0.017}, "spin_in_its_sphere_in_HSE06": {"s": -0.009, "p": -0.001, "d": 0.015}, "isotropic_a_MHz": {"HSE06": -187, "DD-PBE0": -188, "r²SCAN": -198, "PBEsol": -170, "PBEsol on the mesh": -171}, "axial_b_MHz": {"HSE06": 7.15, "DD-PBE0": 7.15, "r²SCAN": 7.51, "PBEsol": 7.08, "PBEsol on the mesh": 7.06}, "principal_values_in_HSE06_MHz": [-197, -192, -173], "axis_of_b_in_HSE06": "-0.30 0.15 0.94", "quadrupole_coupling_eQVzz/h_MHz": {"HSE06": -46.2, "DD-PBE0": -46.5, "r²SCAN": -45.0, "PBEsol": -42.9, "PBEsol on the mesh": -42.8}, "η_in_HSE06": 0.29}, {"nucleus": "¹⁷O", "count": 1, "place_Å": "0.65 0.00 -2.69", "from_the_nearest_atom_with_the_most_spin_Å": 2.77, "neighbours": "3 Ga at 1.84 to 1.95 Å", "spin_on_each_atom": {"HSE06": 0.047, "DD-PBE0": 0.047, "r²SCAN": 0.05, "PBEsol": 0.057, "PBEsol on the mesh": 0.057}, "spin_in_its_sphere_in_HSE06": {"s": 0.004, "p": 0.031}, "isotropic_a_MHz": {"HSE06": -31.0, "DD-PBE0": -31.0, "r²SCAN": -33.3, "PBEsol": -32.3, "PBEsol on the mesh": -31.8}, "core's_part_of_a_in_HSE06_MHz": 5.16, "axial_b_MHz": {"HSE06": -6.78, "DD-PBE0": -6.76, "r²SCAN": -7.39, "PBEsol": -7.88, "PBEsol on the mesh": -8.03}, "principal_values_in_HSE06_MHz": [-44.6, -24.3, -24.2], "axis_of_b_in_HSE06": "-0.26 0.00 0.96", "quadrupole_coupling_eQVzz/h_MHz": {"HSE06": 6.58, "DD-PBE0": 6.58, "r²SCAN": 6.4, "PBEsol": 6.27, "PBEsol on the mesh": 6.29}, "η_in_HSE06": 0.06}, {"nucleus": "¹⁷O", "count": 1, "place_Å": "-0.73 0.00 2.89", "from_the_nearest_atom_with_the_most_spin_Å": 2.99, "neighbours": "3 Ga at 1.84 to 1.96 Å", "spin_on_each_atom": {"HSE06": 0.031, "DD-PBE0": 0.031, "r²SCAN": 0.032, "PBEsol": 0.035, "PBEsol on the mesh": 0.036}, "spin_in_its_sphere_in_HSE06": {"s": 0.002, "p": 0.019}, "isotropic_a_MHz": {"HSE06": -14.0, "DD-PBE0": -14.1, "r²SCAN": -15.2, "PBEsol": -14.3, "PBEsol on the mesh": -13.9}, "core's_part_of_a_in_HSE06_MHz": 3.22, "axial_b_MHz": {"HSE06": -4.25, "DD-PBE0": -4.26, "r²SCAN": -4.73, "PBEsol": -4.73, "PBEsol on the mesh": -4.85}, "principal_values_in_HSE06_MHz": [-22.5, -9.78, -9.76], "axis_of_b_in_HSE06": "-0.21 0.00 0.98", "quadrupole_coupling_eQVzz/h_MHz": {"HSE06": 6.71, "DD-PBE0": 6.7, "r²SCAN": 6.54, "PBEsol": 6.5, "PBEsol on the mesh": 6.52}, "η_in_HSE06": 0.05}, {"nucleus": "¹⁷O", "count": 2, "place_Å": "1.57 -1.56 2.12", "from_the_nearest_atom_with_the_most_spin_Å": 3.06, "neighbours": "3 Ga at 1.87 to 1.94 Å", "spin_on_each_atom": {"HSE06": 0.012, "DD-PBE0": 0.012, "r²SCAN": 0.013, "PBEsol": 0.014, "PBEsol on the mesh": 0.014}, "spin_in_its_sphere_in_HSE06": {"s": 0.001, "p": 0.009}, "isotropic_a_MHz": {"HSE06": -7.18, "DD-PBE0": -7.17, "r²SCAN": -7.41, "PBEsol": -7.31, "PBEsol on the mesh": -7.38}, "core's_part_of_a_in_HSE06_MHz": 1.51, "axial_b_MHz": {"HSE06": -2.25, "DD-PBE0": -2.25, "r²SCAN": -2.41, "PBEsol": -2.48, "PBEsol on the mesh": -2.42}, "principal_values_in_HSE06_MHz": [-11.7, -5.0, -4.84], "axis_of_b_in_HSE06": "0.71 -0.42 0.57", "quadrupole_coupling_eQVzz/h_MHz": {"HSE06": 4.97, "DD-PBE0": 4.96, "r²SCAN": 4.81, "PBEsol": 4.9, "PBEsol on the mesh": 4.89}, "η_in_HSE06": 0.19}, {"nucleus": "⁶⁹Ga", "count": 1, "place_Å": "1.20 0.00 3.21", "from_the_nearest_atom_with_the_most_spin_Å": 3.43, "neighbours": "6 O at 1.94 to 2.12 Å", "spin_on_each_atom": {"HSE06": 0.0, "DD-PBE0": 0.0, "r²SCAN": 0.0, "PBEsol": 0.0, "PBEsol on the mesh": 0.0}, "spin_in_its_sphere_in_HSE06": {"p": -0.001}, "isotropic_a_MHz": {"HSE06": -7.18, "DD-PBE0": -7.19, "r²SCAN": -6.47, "PBEsol": -5.64, "PBEsol on the mesh": -5.95}, "axial_b_MHz": {"HSE06": 0.34, "DD-PBE0": 0.34, "r²SCAN": 0.33, "PBEsol": 0.38, "PBEsol on the mesh": 0.38}, "principal_values_in_HSE06_MHz": [-7.53, -7.51, -6.5], "axis_of_b_in_HSE06": "0.32 0.00 0.95", "quadrupole_coupling_eQVzz/h_MHz": {"HSE06": 13.6, "DD-PBE0": 13.7, "r²SCAN": 13.2, "PBEsol": 13.2, "PBEsol on the mesh": 13.2}, "η_in_HSE06": 0.48}, {"nucleus": "⁶⁹Ga", "count": 2, "place_Å": "-0.34 1.53 -2.97", "from_the_nearest_atom_with_the_most_spin_Å": 3.36, "neighbours": "4 O at 1.84 to 1.85 Å", "spin_on_each_atom": {"HSE06": 0.0, "DD-PBE0": 0.0, "r²SCAN": 0.0, "PBEsol": 0.001, "PBEsol on the mesh": 0.001}, "spin_in_its_sphere_in_HSE06": {"p": -0.001}, "isotropic_a_MHz": {"HSE06": -6.59, "DD-PBE0": -6.67, "r²SCAN": -6.12, "PBEsol": -3.46, "PBEsol on the mesh": -4.05}, "axial_b_MHz": {"HSE06": 0.24, "DD-PBE0": 0.24, "r²SCAN": 0.23, "PBEsol": 0.29, "PBEsol on the mesh": 0.29}, "principal_values_in_HSE06_MHz": [-6.96, -6.71, -6.12], "axis_of_b_in_HSE06": "-0.03 -0.38 0.93", "quadrupole_coupling_eQVzz/h_MHz": {"HSE06": -12.1, "DD-PBE0": -12.2, "r²SCAN": -12.1, "PBEsol": -12.2, "PBEsol on the mesh": -12.3}, "η_in_HSE06": 0.98}], "agreement_between_methods": {"about": "Each is against HSE06. The overlap is 1 − Σ|s − s′|/Σ(|s| + |s′|) over all atoms, and is 1 where their spins are the same. The counts and the mean are over the shells above that have a principal value of 5 MHz or more in HSE06, and the mean is of the changes' sizes, in the principal value whose axis lies nearest to that of HSE06's largest. DD-PBE0 has nearly HSE06's share of exact exchange in this host, so their agreement is little test.", "DD-PBE0": {"overlap_of_the_atoms'_spins": 1.0, "shells_with_the_same_sign_of_a": "8 of 8", "same_strongest_shell": true, "mean_change_in_the_largest_principal_value_percent": 0}, "r²SCAN": {"overlap_of_the_atoms'_spins": 0.99, "shells_with_the_same_sign_of_a": "8 of 8", "same_strongest_shell": false, "mean_change_in_the_largest_principal_value_percent": 10}, "PBEsol": {"overlap_of_the_atoms'_spins": 0.94, "shells_with_the_same_sign_of_a": "8 of 8", "same_strongest_shell": true, "mean_change_in_the_largest_principal_value_percent": 14}}, "host_crystal": {"space_group": "C2/m", "primitive_cell_Å": ["0.0000 3.0398 0.0000", "-1.3888 0.0000 5.6410", "6.1283 -1.5199 0.0022"], "supercell_matrix": [[-2, -2, -1], [-4, 1, 0], [1, -1, -2]], "nearest_image_Å": 12.6}, "run_times": ["a rough start in PBEsol or PBEsol+U, an HSE06 relaxation, and the couplings in HSE06 and then in the three other methods, and in PBEsol on a mesh, in VASP (170 atoms): 12,836 s on 32 vCPUs (AMD EPYC)."]}